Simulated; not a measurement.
{"formula": "KNaNdTaO5", "space_group": "P4/nmm", "property": "lattice thermal conductivity", "of": {"temperature_K": 300}, "method": {"name": "the phonons' Boltzmann equation with three-phonon, four-phonon and isotope scattering, and wave-like tunnelling between branches, on forces from r²SCAN", "program": "Our DFT code, phono3py 4.13 and FourPhonon 1.3, with our own scripts for the force constants", "known_error": "In our test of r²SCAN near 300 K on 44 crystals that are bonded in three dimensions, it lay typically 13% above single crystals' measured values and 50% above polycrystals', and one in ten was off by a factor of 2."}, "notes": ["The crystal is taken as perfectly ordered, and any mixing of its elements on one kind of site, as in a solid solution, would usually lower the conductivity, and greatly if their masses differ widely.", "The conductivity is a mean over directions, for the perfect lattice as it is at 0 K, whether or not that survives to this temperature.", "The force constants were fitted to the forces in 66 randomly displaced supercells, with Born charges found by perturbation theory in our DFT code with r²SCAN.", "The strongest bonds set the cubic forces' share, which says little of a loosely held atom.", "The carriers' medians are weighted by the heat that each mode carries, and that of the free path needn't be the product of the other two. These medians follow whichever modes still carry the heat, so more scattering can raise them.", "Branches are counted from the lowest at each wavevector.", "The phonons' mesh has 405 wavevectors, and a listed mode's share of the heat is that of all its equivalent wavevectors together. The modes nearest Γ also stand for the longer waves that the mesh misses, so their shares, and those of the lowest frequencies, depend on the mesh.", "Tunnelling between branches is in the conductivity, and is left out of the shares of the heat and of the medians.", "The 4f levels of Nd, which scatter phonons and hold heat in a real crystal, are left out.", "An element's sites are numbered in the order in which the structure lists them.", "Wavevectors q are in the reciprocal axes of the conventional cell.", "Our tests of these vibrations against measurement had no crystal with a partly filled 4f shell in the core.", "The values leave out spin–orbit coupling.", "The remaining notes are on the crystal's structure and ground state.", "Nd is calculated as trivalent, with its 4f electrons held in the core, so their moment and levels are left out. Its PAW file is pslibrary's, regenerated with an added f projector that was set by agreement with VASP.", "The gap in r²SCAN is usually too narrow, but the 4f levels that are left out, above all Pr's and Tb's, can really lie inside a wide gap, and make the real one narrower still.", "The ground state's values with spin–orbit coupling are our DFT code's without it, plus the changes that VASP finds in r²SCAN, since our DFT code can't add it with our PAW files that hold 4f electrons in the core."], "structure": {"origin_choice": 2, "cell": {"a": 5.742, "c": 8.246}, "sites": [["K", "2a", 0.75, 0.25, 0], ["Na", "2c", 0.25, 0.25, 0.2409], ["Nd", "2b", 0.75, 0.25, 0.5], ["Ta", "2c", 0.25, 0.25, 0.7431], ["O", "2c", 0.25, 0.25, 0.9664], ["O", "8j", 0.0201, 0.0201, 0.6726]], "relaxed_in": "r²SCAN", "starting_structure": "a calculated one from the Materials Project"}, "values": {"conductivity_W_per_m_K": 2.8, "conductivity_by_axis_W_per_m_K": {"a": 3.1, "b": 3.1, "c": 2.0}, "isotopically_pure_conductivity_W_per_m_K": 2.8, "conductivity_in_100_nm_grains_W_per_m_K": 2.1, "conductivity_by_axis_within_one_100_nm_grain_W_per_m_K": {"a": 2.4, "b": 2.4, "c": 1.5}, "frequency_below_which_heat_is_carried_in_100_nm_grains_cm-1": {"50%": 55, "90%": 348}, "percent_of_heat_by_the_lowest_three_branches_in_100_nm_grains": 56, "lattice_thermal_diffusivity_mm2_per_s": 1.2, "isochoric_heat_capacity_MJ_per_m3_K": 2.22, "heat_carriers": {"median_free_path_nm": 26, "median_speed_km_per_s": 2.3, "median_lifetime_ps": 10, "percent_of_heat_capacity_that_carries_half_the_heat": 0.69}, "frequency_below_which_heat_is_carried_cm-1": {"50%": 46, "90%": 259}, "percent_of_heat_by_frequency_cm-1": {"0 to 50": 59, "50 to 100": 19, "100 to 150": 6, "150 to 200": 3, "200 to 250": 3, "250 to 300": 1, "300 to 350": 2, "350 to 400": 2, "over 400": 5}, "percent_of_heat_by_branch": {"1": 21, "2": 25, "3": 22, "4": 2, "5": 5, "6": 4, "7 to 54": 22}, "modes_that_carry_the_most_heat": [{"branch": 3, "at": "q = (1/9, 0, 0)", "equivalent_wavevectors": 4, "frequency_cm-1": 37, "speed_km_per_s": 5.5, "lifetime_ps": 22, "percent_of_heat": 6.6}, {"branch": 2, "at": "q = (1/9, 0, 0)", "equivalent_wavevectors": 4, "frequency_cm-1": 16, "speed_km_per_s": 2.4, "lifetime_ps": 80, "percent_of_heat": 4.8}, {"branch": 3, "at": "q = (1/9, 0, 1/5)", "equivalent_wavevectors": 8, "frequency_cm-1": 47, "speed_km_per_s": 4.3, "lifetime_ps": 13, "percent_of_heat": 4.7}, {"branch": 3, "at": "q = (1/9, 1/9, 0)", "equivalent_wavevectors": 4, "frequency_cm-1": 45, "speed_km_per_s": 4.7, "lifetime_ps": 17, "percent_of_heat": 3.3}, {"branch": 1, "at": "q = (1/9, 0, 0)", "equivalent_wavevectors": 4, "frequency_cm-1": 15, "speed_km_per_s": 2.3, "lifetime_ps": 61, "percent_of_heat": 3.2}, {"branch": 1, "at": "q = (1/9, 0, 1/5)", "equivalent_wavevectors": 8, "frequency_cm-1": 24, "speed_km_per_s": 2.3, "lifetime_ps": 30, "percent_of_heat": 3.2}, {"branch": 2, "at": "q = (1/9, 0, 1/5)", "equivalent_wavevectors": 8, "frequency_cm-1": 30, "speed_km_per_s": 2.7, "lifetime_ps": 21, "percent_of_heat": 3.1}, {"branch": 2, "at": "q = (1/9, 1/9, 1/5)", "equivalent_wavevectors": 8, "frequency_cm-1": 37, "speed_km_per_s": 3.0, "lifetime_ps": 16, "percent_of_heat": 2.6}], "heat_capacity_weighted_anharmonic_linewidth_percent_of_frequency": 3.9, "cubic_forces_at_classical_thermal_displacements_percent_of_harmonic": 16, "four_phonon_percent_of_heat_carrying_phonons_scattering": 12, "tunnelling_percent_of_conductivity": 12}, "ground_state": {"method": "r²SCAN", "program": "our DFT code", "energy_above_hull_meV_per_atom": 0, "magnetic_order_without_4f_moments": "none"}, "notes_on_the_results": {"notes": ["The conductivity would be 16% higher without four-phonon scattering, and unchanged in the relaxation-time approximation.", "Our own correction for the longest sound waves, which phono3py's mesh samples poorly, gives 14% of the conductivity.", "The grains' walls are taken to scatter every phonon. The conductivity in grains includes 0.34 W/(m K) of tunnelling, which was calculated again with the walls' scattering added to the modes' widths. The values by axis within one grain include tunnelling.", "Tunnelling isn't calculated again for the mean values without four-phonon scattering and with one isotope of each element, but is held at 0.34 W/(m K).", "By the fitted force constants, the lowest optical mode at Γ is 68 cm⁻¹, moving the atoms mostly along c, with 90% of its kinetic energy on K and 10% on Nd; and the lowest mode of the waves that double the cell, at M, is 33 cm⁻¹, moving the atoms mostly along c, with 61% of its kinetic energy on K, 18% on O (12% on O2) and 12% on Ta. Under 40 cm⁻¹ the fit can be off by tens of cm⁻¹, and can hide a weak instability. A mode can be low because its atoms are heavy, so these shares needn't show which atom is held most loosely.", "A separate calculation of its harmonic spectrum, by frozen waves, found no imaginary mode at its own wavevectors."]}, "run_times": {"this_property": ["Drawing of randomly displaced supercells: 1 s on 4 vCPUs (AMD EPYC).", "Our DFT code, r²SCAN single point, 62 runs: from 11 s (54 atoms, 2×2×2 k-mesh) to 33 s (90 atoms, 2×2×2 k-mesh) on 16 vCPUs (AMD EPYC), summing to 18 min.", "Our DFT code, r²SCAN single point, 8 runs (54 atoms, 6 k-points): 22 to 36 s each on 4 vCPUs (AMD EPYC), summing to 3.9 min.", "Our DFT code, r²SCAN DFPT permittivity and Born charges with their ground state (18 atoms, 36 k-points): 67 s on 16 vCPUs (AMD EPYC).", "phono3py and FourPhonon, phonon Boltzmann transport with three-phonon scattering and randomly sampled four-phonon processes, after a fit of force constants to given forces (18 atoms, 405 three-phonon q-points): 2.6 min on 16 vCPUs (Intel Xeon).", "Together these used 6.0 vCPU-hours."]}}